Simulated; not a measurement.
{"formula": "ZnScInS3", "space_group": "Cmcm", "property": "band gap", "method": {"name": "HSE06, without phonons or spin–orbit coupling, but for the values that name the coupling", "program": "dft", "known_error": "In our tests on 150 semiconductors to which it gave 1 to 4 eV, HSE06 missed the measured gap by 0.3 eV on average, and was up to about 1 eV too narrow in ionic ones."}, "notes": ["Coordinates of k are in the reciprocal axes of the conventional cell."], "values": {"band_gap_eV": 2.06, "gap_type": "indirect", "valence_top_at": "zone-boundary point k = (0, 1, 0)", "conduction_bottom_at": "zone-boundary point k = (0.5, 0.5, 0.5)", "least_direct_gap_eV": 2.37, "least_direct_gap_at": "zone-boundary point k = (0, 1, 0)", "band_gap_with_spin_orbit_eV": 2.05}, "structure": {"cell": {"a": 3.784, "b": 14.075, "c": 10.049}, "sites": [["Zn", "4c", 0, 0.4581, 0.25], ["Sc", "4a", 0, 0, 0], ["In", "4c", 0, 0.7406, 0.25], ["S", "4c", 0, 0.0595, 0.25], ["S", "8f", 0, 0.3784, 0.0521]], "relaxed_in": "r²SCAN", "starting_structure": "a calculated one from the Open Quantum Materials Database"}, "ground_state": {"method": "r²SCAN", "program": "dft", "energy_above_hull_meV_per_atom": 94, "band_gap_eV": 1.6, "magnetic_order": "none"}, "notes_on_the_results": {"notes": ["The gap with spin–orbit coupling is HSE06's, less the 0.01 eV that the coupling takes from the gap in r²SCAN on this structure."]}, "run_times": {"this_property": ["HSE06 single point with band energies (12 atoms, 48 k-points, bands at 1 k-point): 19 s on 16 vCPUs (AMD EPYC).", "r²SCAN+SOC single point with band energies (12 atoms, 48 k-points, with a search for the band edges over many further k-points): 14 s on 16 vCPUs (AMD EPYC).", "Together these used 8.8 vCPU-minutes.", "Of these, the runs added for a study of the band edges with spin–orbit coupling (methods run: r²SCAN+SOC) used 3.7 vCPU-minutes.", "A calculation may also rest on runs that weren't added for it."]}}